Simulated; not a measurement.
{"formula": "RbAuUSe2S", "space_group": "C2/m", "property": "a calculation that gave no result", "of": {"calculation": "a calculation of field gradients", "settings": {"element": "Au", "spin_orbit": false}}, "method": {"name": "a calculation of field gradients, for the crystal as relaxed in r²SCAN+rVV10", "program": "dft"}, "notes": ["The remaining notes are on the crystal's structure and ground state.", "A partly filled 5f shell has several states in r²SCAN, and a calculation can end in one that is up to 0.1 eV per atom above the lowest, with another gap and another ranking of the magnetic orders.", "The ground state's moments on uranium are the spins alone, without the orbital moments that spin–orbit coupling brings. The real moments on uranium, and their order, may be quite different, or they may vanish.", "r²SCAN puts the filled 5f levels of uranium too high and the empty ones too low, so the real gap may be much wider than r²SCAN's.", "With spin–orbit coupling a gap in r²SCAN+rVV10 is usually too narrow, so it needn't be nearer the real one than the gap without.", "r²SCAN+rVV10 can choose the wrong magnetic order, or give one to a crystal that really has none."], "caution": "The crystal's structure or ground state is in some doubt; see the notes after the results.", "structure": {"cell": {"a": 14.837, "b": 4.139, "c": 10.683, "beta": 90.75}, "sites": [["Rb", "4i", 0.2495, 0, 0.2671], ["Au", "4i", 0.4535, 0, 0.75], ["U", "2a", 0, 0, 0], ["U", "2c", 0, 0, 0.5], ["Se", "4i", 0.0689, 0, 0.7504], ["Se", "4i", 0.368, 0, 0.9537], ["S", "4i", 0.3818, 0, 0.542]], "relaxed_in": "r²SCAN+rVV10", "starting_structure": "a calculated one from the Open Quantum Materials Database"}, "ground_state": {"method": "r²SCAN+rVV10", "program": "dft", "energy_above_hull_meV_per_atom": 6, "magnetic_order": "antiferromagnetic"}, "notes_on_the_results": {"notes": ["It was stopped before it finished.", "The remaining notes are on the crystal's structure and ground state.", "In its magnetic order, a distortion shifts atoms by up to 0.02 Å, which is averaged out in the structure that is given.", "The ground state's band edges weren't searched for again with spin–orbit coupling, so its gap with that may be too wide."]}, "run_times": {"this_calculation": ["r²SCAN+rVV10 single point with electric field gradients, with its SCF unconverged, 2 runs (48 atoms, 40 k-points, spin-polarised, 800 eV cutoff): 2.7 to 2.9 h each on 32 vCPUs.", "r²SCAN+rVV10 single point with electric field gradients, out of memory (48 atoms, 40 k-points, spin-polarised, 800 eV cutoff): 9 s on 32 vCPUs (AMD EPYC).", "Together these used 178 vCPU-hours."]}}